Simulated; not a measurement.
{"property": "XPS core-level shifts at a defect", "host": "zinc-blende GaAs", "formula": "GaAs", "space_group": "F-43m", "defect": "Be on a site of Ga next to Ga on a site of As", "symbol": "Be_Ga–Ga_As(+1)", "charge": 1, "series": ["Core-level shifts of Be in zinc-blende GaAs", "Core-level shifts of the host's atoms around a guest on a site of Ga next to Ga on a site of As in zinc-blende GaAs"], "method": "Every value is calculated by DFT, and not measured, in the plane-wave PAW program VASP 6.6.1. The cell has 216 sites, on a lattice from r²SCAN in our DFT code, with one mean-value k-point, a cutoff of 410 eV, a finer grid for the density than usual and the PAW files As_GW, Be_GW and Ga_GW. The Ga that gets a hole has Ga_d_GW instead, whose d shell is in the valence, both with the hole and without, but not in the relaxation or the table of atoms. The start is the lowest state of this charge in an earlier search of many sites, shapes and spins, in r²SCAN and HSE06. Its relaxation is in the meta-GGA r²SCAN, as a closed shell. That state's bonds, charges and core levels are used to choose at most three atoms, within 5.5 Å of the defect. On that structure, r²SCAN, the screened hybrid HSE06 and the GGA PBEsol give each one's binding energy as the difference of two total energies (ΔSCF), without and with a whole core hole. Its electron leaves the cell, the valence electrons relax, and the atoms and the other core electrons are held. The hole has no spin, and there is no spin–orbit coupling. Such an energy holds a constant of the PAW file, so only its shift is given, from a reference in the same supercell. Our own code aligns each cell with the perfect one by its far atoms' core levels, and takes out the potential of a charged defect's images, as Kumagai and Oba's point charges (Phys. Rev. B 89, 195205) in the crystal's calculated static permittivity. Bader charges are from critic2, with the smooth valence density summed in the whole density's basins, so they can differ from all-electron ones. The warm-ups start from neutral atoms' density, which in a charged cell draws a harmless warning from VASP's mixer (BRMIX).", "definitions": "A positive shift is to a higher binding energy. It's that between two peaks of one sample, with one Fermi level, in the limit of few defects. A defect that moves the Fermi level also moves all the peaks together, which isn't counted. A charged defect's own potential is counted, with no screening by free carriers or by a nearby defect of the other sign. The initial-state part is from the Kohn–Sham core level in the ground state, and the screening part is the rest, which is negative where the electrons screen the hole better than at the reference. The final state is the one that an SCF with a closed shell reached, and there are no satellites, widths or intensities. Few atoms lie beside a dilute defect, so a shift doesn't show that its peak could be seen. A small v is a vacancy.", "lab_check": "This method missed its lab check, whose mark was a mean miss of 25%. On 36 shifts of a host's atom with one or two known bonds changed, r²SCAN's mean miss was 0.63 eV, or 56% of the measured shifts' mean size (59% in HSE06 and 52% in PBEsol). Of the 34 that were measured at 0.3 eV or more, it gave 33 the right sign and 1 almost no shift, but it gave the smaller shift of Si–H in silicon the wrong sign. All are lines of O, C, Si, Ge or As, so no metal's line was checked, and none was measured at a lone defect in a bulk crystal. They are of the same bond at a surface, at an interface or in a film, where its strain, screening and charge differ. Our shift was too large in 13 of the 14 where our defect was charged (mostly O–H), and too small in 15 of the 22 where it was neutral. On 6 shifts between two forms of a guest, mostly in heavily doped or implanted samples, r²SCAN's mean miss was 2.55 eV (89%), with every sign right. Most of that miss is from two shifts in SiO₂ between forms of opposite charge, which it made about 2.5 times too large.", "known_error": "In our tests in r²SCAN, a cell about twice as large moved 35 shifts at 16 charged defects by a mean 0.02 eV (1.5% of their mean size) and at most 0.08, and 12 shifts at 6 neutral ones by a mean 0.04 eV (6%) and at most 0.15, at a deep defect in silicon. A cutoff of 600 eV with harder PAW files for the light elements moved 20 shifts by a mean 0.01 eV (0.7%). Like atoms' core levels in the perfect cells differ by up to 0.04 eV, and mostly by under 0.01, so a shift of under 0.1 eV means little. Searching 61 defects again, with three times the random moves, found a lower state at 7 of their 183 stable charges (4%).", "notes": ["In the search for starts, another spin was too close to this closed shell to tell which is lower.", "With one k-point, atoms that should be alike beside a deep defect in silicon can differ in their places and shifts, and the most shifted of them is the one given. This host's narrow gap probably gives it the same error.", "For Be 1s, r²SCAN's initial-state shifts are rough, and so are its screening parts. The whole shifts aren't affected.", "This PAW file for As freezes the shallow 3d shell that holds the hole, which can put its shifts off, above all beside O or F. "], "lines": [{"line": "Be 1s", "atom": "Be1", "which": "the defect's own Be", "neighbours_in_r²SCAN": "3 As at 2.21 to 2.22 Å and 1 Ga at 2.79 Å", "Bader_charge_in_r²SCAN_e": 1.5, "against": "the line of Be_Ga(-1) in the same crystal", "note": "With the hole the lowest empty level lies only 0.18 eV in PBEsol above the highest filled one, at this k-point, and the far atoms feel only part of the charge that they do of a hole in the perfect crystal (60% in PBEsol). So some charge may have fallen towards that hole, or another final state may lie close by, and this shift is less sure. With the hole in the reference the far atoms feel only part of the charge that they do of a hole in the perfect crystal (69% in PBEsol). So some charge may have fallen towards that hole, or another final state may lie close by, and this shift is less sure.", "shift_eV": {"r²SCAN": 0.65, "HSE06": 0.78, "PBEsol": 0.57}, "agreement_between_methods": "The three methods agree on the sign. They span 0.21 eV, or 32% of their mean size.", "alignment_and_images_included_in_r²SCAN_eV": 0.32, "reference_sites_in_r²SCAN": [{"neighbours": "4 As at 2.29 to 2.30 Å", "Bader_charge_e": 1.54}]}, {"line": "Ga 2p", "atom": "Ga2", "which": "part of the defect itself, on no site of Ga's own or sharing one", "neighbours_in_r²SCAN": "2 Ga at 2.43 Å and 1 Be at 2.79 Å", "Bader_charge_in_r²SCAN_e": 0.12, "against": "the line of Ga in the perfect crystal", "no_value": {"r²SCAN": "With the core hole, the far atoms feel about half of the usual charge or less, by a rough test of ours. So unless a filled defect level is only polarised, the valence band may have given the defect much of an electron, leaving a hole spread over the cell, whose energy this cell can't give."}}, {"line": "As 3d", "atom": "As5", "which": "the As whose bonds the defect changes most, or one of several such, which is on or near a site of its own, 2.2 Å from the nearest part of the defect", "neighbours_in_r²SCAN": "1 Be at 2.22 Å and 3 Ga at 2.47 to 2.52 Å", "Bader_charge_in_r²SCAN_e": -1.03, "against": "the line of As in the perfect crystal", "shift_eV": {"r²SCAN": 0.1, "HSE06": 0.13, "PBEsol": 0.09}, "agreement_between_methods": "The three methods don't settle the sign, as at least one is within 0.1 eV of zero. They span 0.04 eV, or 38% of their mean size.", "parts_in_r²SCAN_eV": {"initial_state": 0.14, "screening": -0.04}, "alignment_and_images_included_in_r²SCAN_eV": 0.13, "reference_sites_in_r²SCAN": [{"neighbours": "4 Ga at 2.45 Å", "Bader_charge_e": -0.67}]}], "structure_in_r²SCAN": {"shape": "One Be lies 0.46 Å from a 4-fold site of Ga, with 3 As at 2.21 to 2.22 Å and 1 Ga at 2.79 Å. One Ga lies 0.47 Å from a 4-fold site of As, with 2 Ga at 2.43 Å and 1 Be at 2.79 Å. Those two atoms are 2.79 Å apart.", "largest_force_eV_per_Å": 0.03, "triplet_above_the_closed_shell_at_this_structure_and_k_point_eV": 0.45, "nearest_and_most_shifted_atoms": {"columns": "atom, x, y and z (Å from the defect's middle), Bader charge (e), and initial-state shift (eV; As 3d, Be 1s and Ga 2p) from its own site in the perfect crystal, or for one of the defect's own atoms from its reference. The initial-state shifts of Ga are rough here, with the d shell frozen, which has moved them by up to 0.6 eV, or more than their size", "rows": ["Be1 -0.702 0.701 0.981 +1.50 +0.68", "Ga2 0.702 -0.701 -0.980 +0.12 +0.79", "As3 -1.788 -0.915 2.031 -1.00 +0.08", "As4 0.915 1.787 2.031 -1.00 +0.08", "As5 -1.749 1.749 -0.678 -1.03 +0.14", "Ga6 2.463 0.579 -2.058 +0.45 -0.12", "Ga7 -0.577 -2.465 -2.056 +0.45 -0.11", "Ga8 2.648 -2.649 0.959 +0.58 +0.87", "Ga9 -3.245 3.245 0.697 +0.66 +0.30", "Ga10 -0.430 3.262 3.521 +0.66 +0.20", "Ga11 -3.263 0.430 3.521 +0.66 +0.20", "As12 -1.874 -0.983 -3.557 -0.66 +0.17", "As13 0.984 1.878 -3.560 -0.66 +0.16", "Ga14 -0.474 -2.331 3.538 +0.67 +0.23", "Ga15 2.330 0.473 3.538 +0.67 +0.23", "As16 3.780 -0.939 -3.515 -0.65 +0.25", "As17 0.940 -3.781 -3.515 -0.65 +0.25", "As18 3.820 -0.918 2.133 -0.65 +0.42", "As19 0.918 -3.822 2.134 -0.65 +0.42", "As20 3.826 -3.826 -0.764 -0.65 +0.42"]}, "references": {"Be_Ga(-1)": "One Be lies on a 4-fold site of Ga, with 4 As at 2.29 to 2.30 Å."}, "primitive_cell_Å": ["2.8340 -2.8341 0.0000", "-2.8340 0.0000 -2.8340", "2.8340 2.8341 0.0000"], "supercell_matrix": [[3, 6, 3], [3, 0, 3], [3, 0, -3]], "nearest_image_Å": 17}, "run_times": ["r²SCAN relaxation in VASP, with core levels and a triplet's single point, 2 runs (216 atoms): 1,097 to 1,850 s each on 16 vCPUs (AMD EPYC).", "r²SCAN relaxation of the perfect cell in VASP, with core levels (216 atoms): 655 s on 16 vCPUs (AMD EPYC).", "r²SCAN single point in VASP, and its Bader charges in critic2, 3 runs (216 atoms): 747 to 1,088 s each on 16 vCPUs (AMD EPYC, Intel Xeon).", "r²SCAN single points without a core hole and with each, in VASP, from a semilocal warm-up, 5 runs (216 atoms): 678 to 1,831 s each on 16 vCPUs (AMD EPYC, Intel Xeon).", "HSE06 single point without a core hole, in VASP, from a semilocal warm-up, 3 runs (216 atoms): 1,531 to 5,043 s each on 16 vCPUs (AMD EPYC).", "HSE06 single point with a core hole, in VASP, from a semilocal warm-up, 4 runs (216 atoms): 1,569 to 2,729 s each on 16 vCPUs (AMD EPYC, Intel Xeon).", "PBEsol single points without a core hole and with each, in VASP, from a semilocal warm-up, 3 runs (216 atoms): 564 to 845 s each on 16 vCPUs (AMD EPYC).", "PBEsol single point without a core hole, in VASP, from a semilocal warm-up (216 atoms): 140 s on 16 vCPUs (Intel Xeon)."]}